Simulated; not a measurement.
{"material": "amorphous C₅₀N₂₅Si₂₅ at 3.256 g/cm³", "family": "covalent amorphous films", "design": {"base": "C", "second": "Si", "second_percent": 25, "third": "N", "third_percent": 25, "fourth": null, "fourth_percent": 0, "packing": 105}, "nominal_atomic_percent": {"C": 50.0, "N": 25.0, "Si": 25.0}, "method": "One cell of this glass, which learned potentials quenched from the melt and DFT then relaxed. One cell's values scatter about the glass's. Springs hindered gas molecules from forming while it was hot, and where there is Si they also hinder any O from bonding to C or H. The density is an input. So fast a quench leaves far more dangling bonds than a real film has, and the composition may really crystallise or unmix. VASP then calculated the cells in r²SCAN+rVV10 at one k-point, without spin. A cell counts as relaxed if no force is over 0.15 eV/Å. A learned potential proposes how the ions follow a strain or a field, and directions in which it slides are pinned. That can leave one cell's modulus a fifth too high. The moduli are Voigt's averages, an upper bound. Neighbours are counted within 0.4 Å of the sum of their covalent radii but not across four-membered rings, and their means are over the atoms other than hydrogen. The mean bond length averages each kind of bond's median, and leaves out bonds to hydrogen. The formation energy is from the elements' crystals and molecules, whose runs had their own cutoff and k-meshes, with no correction. The electrons' responses are plain r²SCAN's. The spectrum is of independent electrons on a finer mesh, with the empty bands raised by HSE06's shift. The index is at 633 nm, from ε∞ in a finite field, with that spectrum's dispersion. A defect's absorption can pull a cell's index below √ε∞.", "check_against_measurements": {"summary": "Against measurements on deposited films, at their measured densities, this method's mean error, and its root-mean-square error in a change, were: Young's modulus 15% high and 31% (9 cases, and 4 with no value); index 31% high and 76% (10 cases, and 7 with no value); dielectric constant κ 4% low and 23% (13 cases, and 1 with no value). Over amorphous materials of all sorts, they were 1% high and 2% for 50 bond lengths, and 1% high and 13% for 53 coordination numbers. The index did no better than predicting no change. No formation energy or thermal conductivity was compared.", "properties": {"Young's modulus": {"bar": "missed, with an error in a change of 31%, against a bar of 22% and 143% for predicting no change", "least_change_taken_as_resolved": "37%"}, "dielectric constant κ": {"bar": "missed, with an error in a change of 23%, against a bar of 15% and 40% for predicting no change", "least_change_taken_as_resolved": "27%"}, "mean bond length": {"bar": "missed, with an error in a change of 2.7% among films, against a bar of 2% and 22% for predicting no change", "least_change_taken_as_resolved": "4%"}, "mean coordination number": {"bar": "missed, with an error in a change of 13% (15% among films), against a bar of 10% and 69% for predicting no change", "least_change_taken_as_resolved": "17%"}}, "failed": {"refractive index": "an error in a change of 76%, against a bar of 3.5% and 18% for predicting no change"}}, "caution": "Some of these results are doubtful; see the notes after them.", "atoms_in_the_cell": {"C": 48, "N": 24, "Si": 24}, "density_g_per_cm3": 3.256, "youngs_modulus_gpa": 415.421, "mean_coordination": 3.562, "mean_bond_length_angstrom": 1.663, "formation_energy_ev_per_atom": -0.084, "pressure_gpa": 10.086, "bulk_modulus_gpa": 271.417, "shear_modulus_gpa": 166.848, "hse06_gap_between_levels_at_gamma_ev": 0.893, "failures": ["It gave no response to a field. Its Born charges missed their sum rule by over 0.1 e an atom, as a stalled run's can, and it is left out."], "structure_from_the_learned_potential": {"cubic_cell_side_angstrom": 9.319, "positions_angstrom": {"C": [[4.329, 0.424, 8.273], [5.541, 8.943, 8.754], [7.063, 1.468, 8.409], [4.27, 6.114, 6.128], [5.128, 3.17, 9.168], [3.215, 2.915, 1.318], [5.473, 4.212, 6.436], [8.518, 0.656, 1.616], [6.386, 5.256, 8.722], [5.133, 1.274, 5.887], [4.197, 6.877, 8.846], [5.467, 7.516, 8.805], [1.717, 7.493, 9.035], [8.388, 2.068, 8.78], [2.36, 2.815, 7.737], [3.036, 5.066, 0.605], [4.104, 3.944, 6.642], [3.354, 8.786, 7.617], [7.45, 3.054, 5.962], [7.235, 9.244, 1.22], [9.037, 6.056, 8.68], [5.233, 4.631, 9.196], [6.582, 3.485, 7.164], [3.639, 2.759, 7.233], [0.338, 3.918, 7.499], [7.566, 0.751, 7.062], [9.284, 2.387, 7.586], [4.713, 1.671, 7.32], [0.911, 8.703, 9.305], [1.891, 5.036, 9.025], [5.57, 5.59, 6.096], [3.634, 0.995, 0.195], [3.338, 5.097, 6.322], [8.468, 1.881, 6.361], [9.129, 1.681, 0.638], [7.996, 7.103, 8.719], [3.052, 7.665, 8.617], [1.071, 6.224, 8.968], [5.909, 2.434, 8.06], [7.288, 4.443, 8.076], [4.139, 2.367, 0.475], [6.597, 6.665, 8.718], [6.607, 0.335, 9.26], [4.177, 5.57, 0.064], [1.659, 4.005, 8.158], [1.377, 1.744, 7.78], [6.413, 0.25, 6.087], [8.67, 4.701, 8.306]], "N": [[6.395, 6.096, 1.997], [6.732, 1.398, 3.621], [4.134, 1.196, 3.098], [5.899, 8.254, 6.455], [8.235, 6.502, 5.888], [6.449, 7.733, 4.047], [1.24, 6.456, 4.341], [8.952, 7.183, 2.188], [4.81, 8.439, 2.022], [8.898, 9.016, 4.458], [8.082, 5.005, 3.807], [5.421, 3.905, 3.617], [7.392, 3.357, 1.774], [0.705, 8.339, 6.715], [3.28, 4.224, 1.677], [0.106, 2.363, 3.65], [2.064, 8.524, 2.523], [3.496, 8.386, 4.793], [0.558, 4.488, 1.927], [2.424, 3.92, 4.027], [3.893, 6.256, 3.286], [0.493, 4.323, 6.082], [2.131, 2.209, 1.688], [2.017, 1.091, 5.272]], "Si": [[8.796, 8.649, 7.961], [3.632, 0.781, 4.683], [0.063, 5.759, 2.966], [5.945, 2.7, 4.87], [1.876, 4.891, 5.337], [2.673, 7.394, 3.693], [1.886, 0.269, 6.828], [5.672, 0.609, 2.359], [8.071, 2.035, 2.666], [6.631, 6.935, 5.624], [8.769, 3.635, 0.744], [0.498, 8.596, 1.775], [4.22, 7.897, 6.246], [1.592, 1.178, 0.186], [0.334, 1.266, 4.933], [7.193, 9.218, 4.452], [8.285, 4.721, 5.458], [0.116, 7.584, 5.331], [5.334, 7.111, 2.89], [3.852, 4.55, 3.267], [6.762, 4.601, 2.763], [3.411, 0.109, 1.885], [1.333, 3.245, 2.849], [7.49, 7.298, 1.296]]}}, "structure_relaxed_by_dft": {"cubic_cell_side_angstrom": 9.319, "positions_angstrom": {"C": [[4.33, 0.428, 8.239], [5.538, 8.927, 8.736], [7.051, 1.427, 8.348], [4.291, 6.118, 6.146], [5.151, 3.143, 9.169], [3.198, 2.922, 1.293], [5.491, 4.194, 6.401], [8.508, 0.713, 1.593], [6.382, 5.231, 8.703], [5.141, 1.267, 5.865], [4.193, 6.859, 8.855], [5.455, 7.488, 8.814], [1.723, 7.493, 9.042], [8.378, 1.975, 8.704], [2.357, 2.811, 7.668], [3.03, 5.033, 0.605], [4.121, 3.955, 6.672], [3.348, 8.78, 7.621], [7.47, 3.055, 5.955], [7.195, 9.305, 1.233], [9.045, 6.038, 8.719], [5.214, 4.595, 9.166], [6.592, 3.476, 7.163], [3.638, 2.75, 7.196], [0.334, 3.911, 7.511], [7.542, 0.761, 7.017], [9.279, 2.372, 7.553], [4.707, 1.659, 7.291], [0.906, 8.704, 9.306], [1.884, 4.999, 9.034], [5.575, 5.593, 6.077], [3.623, 0.997, 0.159], [3.354, 5.097, 6.345], [8.459, 1.884, 6.334], [9.105, 1.728, 0.576], [7.992, 7.091, 8.775], [3.044, 7.669, 8.616], [1.062, 6.205, 9.011], [5.905, 2.417, 8.037], [7.3, 4.386, 8.118], [4.116, 2.377, 0.439], [6.586, 6.626, 8.698], [6.606, 0.303, 9.225], [4.167, 5.529, 0.033], [1.665, 4.002, 8.131], [1.37, 1.749, 7.75], [6.395, 0.265, 6.06], [8.693, 4.635, 8.41]], "N": [[6.406, 6.123, 1.993], [6.738, 1.419, 3.63], [4.171, 1.179, 3.095], [5.886, 8.266, 6.438], [8.219, 6.516, 5.885], [6.426, 7.779, 4.021], [1.244, 6.46, 4.362], [8.942, 7.212, 2.228], [4.773, 8.432, 2.009], [8.909, 9.014, 4.458], [8.075, 5.035, 3.815], [5.432, 3.913, 3.607], [7.453, 3.397, 1.776], [0.699, 8.335, 6.722], [3.285, 4.213, 1.709], [0.115, 2.365, 3.658], [2.046, 8.546, 2.519], [3.485, 8.384, 4.783], [0.617, 4.524, 2.019], [2.446, 3.895, 4.08], [3.874, 6.253, 3.284], [0.476, 4.369, 6.106], [2.135, 2.163, 1.728], [2.018, 1.08, 5.266]], "Si": [[8.767, 8.639, 7.969], [3.64, 0.784, 4.672], [0.072, 5.799, 3.01], [5.924, 2.767, 4.913], [1.888, 4.884, 5.371], [2.666, 7.41, 3.675], [1.882, 0.254, 6.832], [5.695, 0.531, 2.439], [8.063, 2.058, 2.688], [6.612, 6.951, 5.611], [8.889, 3.708, 0.822], [0.477, 8.63, 1.778], [4.21, 7.901, 6.24], [1.592, 1.189, 0.164], [0.337, 1.266, 4.933], [7.212, 9.238, 4.447], [8.27, 4.743, 5.467], [0.11, 7.587, 5.345], [5.31, 7.112, 2.865], [3.856, 4.548, 3.284], [6.767, 4.624, 2.751], [3.392, 0.141, 1.865], [1.37, 3.231, 2.894], [7.498, 7.34, 1.298]]}}, "notes_on_the_results": {"known_limit": "A later test found that the cells of amorphous C₅₀N₂₅Si₂₅ at 3.256 g/cm³ (a packing of 105) have partly unmixed. On average, C is 79% of the atoms in a cell's richer half and 13% in the other, where a random mix would give about 59% and 41%. The means over the cells may therefore depend on their size, and needn't be a uniform film's. "}, "run_times": ["melt and quenches on learned NEPs in LAMMPS, and an anneal on PET-MAD-S 1.6, 6 runs (96 atoms): 4,842 to 4,914 s each on 4 vCPUs (AMD EPYC).", "r²SCAN+rVV10 relaxation in VASP, 5 runs (96 atoms): 186 to 695 s each on 16 vCPUs (AMD EPYC, Intel Xeon).", "r²SCAN response to a field in VASP, 3 runs (96 atoms): 455 to 1,178 s each on 16 vCPUs (AMD EPYC, Intel Xeon).", "a step, with no result: 4,289 s on 16 vCPUs (AMD EPYC).", "r²SCAN+rVV10 elastic constants in VASP, 5 runs (96 atoms): 586 to 1,563 s each on 16 vCPUs (AMD EPYC, Intel Xeon).", "HSE06 levels in VASP, 3 runs (96 atoms): 43 to 69 s each on 16 vCPUs (AMD EPYC, Intel Xeon).", "r²SCAN optical spectrum in VASP, 3 runs (96 atoms): 191 to 277 s each on 16 vCPUs (AMD EPYC, Intel Xeon).", "r²SCAN+rVV10 force constants in VASP, 2 runs (96 atoms): 502 to 586 s each on 16 vCPUs (AMD EPYC)."]}